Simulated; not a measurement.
{"formula": "Cs2Cd3Te4", "space_group": "Ibam", "property": "the band gap in LAK, TASK, mTASK or HLE17, semilocal stand-ins for a hybrid", "method": {"name": "a meta-GGA made for gaps, starting from the crystal as relaxed in r²SCAN+rVV10", "program": "VASP 6.6.1", "settings": {"functional": "LAK"}, "run_in": "LAK", "in_general": "Each meta-GGA is self-consistent on the ground state's structure and magnetic order, without spin–orbit coupling. In our tests against measured gaps, mean errors for s–p semiconductors and wide-gap insulators were: TASK +0.1 and −0.5 eV, mTASK +0.4 and +0.5, LAK −0.2 and −2.4, HLE17 −0.3 and −1.7, and r²SCAN −0.6 and −2.5. All were low for oxides with empty d shells, and TASK averaged −0.7 in oxides and fluorides. VASP gives the levels, and our own scripts find the band edges. Any check in GPAW calls Libxc through a wrapper of our own for LAK and HLE17, and makes some of its PAW files afresh."}, "values": {"band_gap_in_LAK_in_eV": 2.36, "excess_of_the_least_direct_gap_over_the_band_gap_in_LAK_in_eV": 0}, "structure": {"cell": {"a": 6.716, "b": 13.124, "c": 15.493}, "sites": [["Cs", "8j", 0.2309, 0.3779, 0], ["Cd", "4a", 0, 0, 0.25], ["Cd", "8g", 0, 0.2719, 0.25], ["Te", "16k", 0.2267, 0.8699, 0.3595]], "relaxed_in": "r²SCAN+rVV10", "starting_structure": "a measured one from the Crystallography Open Database"}, "notes_on_the_results": {"notes": ["Band gap in LAK, by VASP, on the structure that r²SCAN+rVV10 gave: 2.36 eV, direct, at Γ.", "Band gap in r²SCAN+rVV10 itself, by our DFT code in the ground state: 2.17 eV, direct, at Γ."]}, "run_times": {"this_calculation": ["VASP, LAK ground state and band-edge search (18 atoms, 24 k-points): 7.1 min on 16 vCPUs (AMD EPYC)."]}}